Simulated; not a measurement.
{"formula": "Na4InIr3S8", "space_group": "R-3m", "property": "band gap", "method": {"name": "HSE06, without phonons or spin–orbit coupling, but for the values that name the coupling", "program": "dft", "known_error": "In our tests on nine compounds of Pd, Pt or Ir without moments, none an oxide, fluoride or chloride, HSE06 missed the measured gap by 0.3 eV on average, either way."}, "notes": ["Whether the gap is direct is left open, since the calculated cell is nearly 4 copies of a smaller one, whose bands it folds together.", "In our tests on eight semiconductors of Ru or Ir, HSE06's gaps were 0.3 eV wider than measured on average, and r²SCAN's were the nearer in six.", "The change that spin–orbit coupling makes to the gap is from HSE06 made self-consistent with it."], "structure": {"cell": {"a": 7.369, "c": 18.944}, "sites": [["Na", "3a", 0, 0, 0], ["Na", "9e", 0.5, 0, 0], ["In", "3b", 0, 0, 0.5], ["Ir", "9d", 0.5, 0, 0.5], ["S", "6c", 0, 0, 0.2278], ["S", "18h", 0.1556, 0.8444, 0.1002]], "relaxed_in": "r²SCAN", "starting_structure": "a calculated one from the Alexandria database"}, "values": {"band_gap_eV": 2.21, "gap_type": null, "least_direct_gap_eV": null, "band_gap_with_spin_orbit_eV": 2.26}, "ground_state": {"method": "r²SCAN", "program": "dft", "energy_above_hull_meV_per_atom": 28, "band_gap_eV": 1.4, "band_gap_with_spin_orbit_eV": 1.4, "magnetic_order": "none"}, "run_times": {"this_property": ["HSE06 single point, 2 runs (16 atoms): 12 s (16 k-points) and 24 s (4×4×4 k-mesh) on 16 vCPUs (Intel Xeon).", "HSE06+SOC single point (16 atoms, 16 k-points): 42 s on 16 vCPUs (AMD EPYC).", "Together these used 21 vCPU-minutes."]}}